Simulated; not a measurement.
{"formula": "Cu3Sn", "space_group": "I4/mmm", "property": "surface energy and work function", "of": {"face": "(0 0 1)", "terminations": ["2 Cu, with CuSn at 1.89 Å beneath it as cut", "CuSn, with 2 Cu at 1.89 Å beneath it as cut"]}, "method": {"name": "r²SCAN on a slab", "program": "dft", "known_error": "In our r²SCAN tests, work functions were 0.2 eV too low on average and up to 0.7 (37 faces of 16 crystals), and five elements' mean surface energies within 21% of measurement; compounds' are untested."}, "notes": ["The surface stress is rough: in our test on one face of a metal, it went from 0.8 to 1.9 N/m with the mesh and the thickness.", "The cut breaks 27.0 Cu–Cu (2.70 Å) and 27.0 Cu–Sn (2.70 Å) bonds per nm², for the two new faces together.", "The slab's two sides differ, so its energy and stress are their means, and any pair of numbers is in the order of the terminations.", "The slab is bare and stoichiometric. A learned potential (PET-OMat) chose its cut and starting positions, from which r²SCAN relaxed it, with its middle held. A reconstruction may have been missed, and no other thickness was tried.", "The values leave out spin–orbit coupling.", "The remaining notes are on the crystal's structure and ground state.", "r²SCAN puts grey tin, the reference for Sn, about 0.1 eV per atom too far below white tin, the metal (against the real difference in Mehl et al., arXiv:2010.07168). So a metal's formation energy can be about 0.1 eV too high for each Sn atom, as our fit to measured intermetallics also finds, with a wide scatter. That changes its energy above the hull only where elemental Sn is a competing phase."], "caution": "The crystal's structure or ground state is in some doubt; see the notes after the results.", "structure": {"cell": {"a": 3.851, "c": 7.552}, "sites": [["Cu", "2a", 0, 0, 0], ["Cu", "4d", 0, 0.5, 0.25], ["Sn", "2b", 0, 0, 0.5]], "relaxed_in": "r²SCAN", "starting_structure": "a calculated one from the Alexandria database", "slab": {"atoms": 16, "thickness_A": 15.1, "surface_cell": {"a": 3.85, "b": 3.85, "gamma": 90.0}}}, "values": {"mean_surface_energy_J_per_m2": 1.18, "work_function_eV": [4.3, 4.59], "mean_tensile_surface_stress_averaged_over_directions_N_per_m": 0.6, "outer_atoms_move_out_from_slab_middle_A": [{"Cu": -0.15}, {"Sn": 0.13, "Cu": -0.29}]}, "ground_state": {"method": "r²SCAN", "program": "dft", "energy_above_hull_meV_per_atom": 68, "magnetic_order": "none"}, "notes_on_the_results": {"notes": ["Another cut of this face gives 1.26 J/m².", "The remaining notes are on the crystal's structure and ground state.", "Another structure of this formula, one from the Materials Project in space group P6_3/mmc, lies 41 meV per atom below the crystal."]}, "run_times": {"this_property": ["The learned potential PET-OMat, first guess at the structure, which DFT may not use (4 atoms): 7 s on 4 vCPUs (Intel Xeon).", "The learned potential PET-OMat, screening and relaxations of candidate slabs, 3 runs (at most 112 atoms): from 29 s (1 face) to 2.8 min (13 faces) on 16 vCPUs (Intel Xeon), summing to 3.9 min.", "r²SCAN relaxation in a fixed cell, 4 runs (cell with vacuum): from 19 s (28 atoms, 56 k-points, 4 steps) to 2.1 min (40 atoms, 48 k-points, 4 steps) on 16 vCPUs, summing to 4.7 min.", "r²SCAN single point, 5 runs: from 35 s (8 atoms, 1,824 k-points) to 2.1 min (32 atoms, 120 k-points, cell with vacuum) on 16 vCPUs, summing to 5.6 min.", "r²SCAN single point, 3 runs: from 42 s (4 atoms, 3,600 k-points) to 85 s (16 atoms, 225 k-points, cell with vacuum) on 4 vCPUs (Intel Xeon), summing to 2.9 min.", "Together these used 4.0 vCPU-hours.", "These runs were for 4 cuts of its faces together."]}}